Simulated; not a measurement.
{"material": "amorphous SiO₂/largely crystalline HfO₂ with an oxide layer of 75% Ba and 25% Gd", "family": "dipole layers between amorphous silica and largely crystalline hafnia", "design": {"dopant": "Gd", "codopant": "Ba", "share": 75}, "added_cations_1e14_per_cm2": {"Ba": 5.44, "Gd": 1.81}, "method": "Learned potentials made this structure. NEP89 quenched the two films, and PET-MAD relaxed them, and then, with every mass set to 25 u, melted the middle of the stack at 5000 K, held it at 3200 K for 4.5 ps, cooled it to 1400 K in 9 ps and then to 100 K, and relaxed it. r²SCAN in VASP at 420 eV (PAW, Γ point, dipole correction) then relaxed it for up to 12 steps, towards 0.12 eV/Å. Atoms tagged 0 stayed where the potentials put them, and those tagged 2 moved as one body. A threshold shift is the vacuum step of a blank, which is the same stack with a layer of HfO₂, less this stack's. The learned potential is poor for open 4f shells, so it melted Y in place of Gd, and only the DFT relaxation tells the two apart. There Gd is trivalent, with its 4f electrons held in the core, so their levels are left out of the gap. Our DFT code has no PAW file of Eu, Gd or Yb with 4f in the core, so VASP calculated these cells. The undoped ones are our DFT code's.", "check_against_measurements": "This method missed its check: for six elements, differences between mean shifts were 0.32 V off, where 0.25 was allowed and predicting no change gives 0.44. That supports a large change's direction, and not its size. The other quantities are unchecked. No measured shift was compared for Ba. Measured with Gd alone, in other stacks: about −0.35 V from a cap of unknown dose, though +0.11 V without the gate's silicon overlayer (Caraveo-Frescas et al., Applied Physics Letters, 2012).", "limits": "There is no silicon channel, gate metal or fixed charge, and the layer was put at the interface by hand. The potentials have no explicit long-range electrostatics. PET-MAD's energies favour large dipoles more than r²SCAN's do, so it probably exaggerates differences between layers. The slab's free faces can set its gap. The melt's height is fixed by an assumed volume for each oxide, which the added thickness mostly repeats.", "note": "This is one small glass. Its step scatters from glass to glass by 0.6 to 1.2 V, depending on the layer, so only the mean of many is a prediction. A state's shares are of its weight inside VASP's PAW spheres, and another division would give other shares.", "zero_of_the_shifts": "The blank only adds HfO₂ to HfO₂, which should shift nothing, yet its vacuum step lies 0.26 ± 0.05 V from that of the stack with no layer, for an unknown cause. So the zero of these shifts is unsure by about that much, and those from the blank were mostly more negative than the measured ones.", "threshold_shift_of_all_cells_V": {"mean": -1.005, "standard_error": 0.079, "cells": 126, "mean_from_the_stack_with_no_layer": -0.74}, "r2SCAN": {"vacuum_step_hafnia_less_silica_eV": 0.136, "slab_gap_eV": 3.551, "highest_filled_state_shares": {"O": 0.95, "Si": 0.0, "Hf": 0.05, "Ba": 0.0, "Gd": 0.0}, "lowest_empty_state_shares": {"O": 0.51, "Si": 0.24, "Hf": 0.01, "Ba": 0.11, "Gd": 0.14}, "threshold_shift_V": -1.02, "largest_force_left_eV_per_angstrom": 0.112, "dopants": {"Ba": {"effective_coordination_number": 4.18, "oxygen_bond_angstrom": 2.639, "share_of_its_oxygens_on_Si": 0.68, "share_of_its_oxygens_on_Hf": 0.36}, "Gd": {"effective_coordination_number": 3.89, "oxygen_bond_angstrom": 2.231, "share_of_its_oxygens_on_Si": 0.6, "share_of_its_oxygens_on_Hf": 0.3}}, "Si_O_Si_bridges": 42, "oxygens_on_one_Si": 12, "O_O_bonds": 0}, "structure_from_the_learned_potentials": {"cell_angstrom": [10.5, 10.5, 29.0], "elements": "O Si O O O O Si O O O Si O O Si O O Si Si Si O O Si O O O Si Si O Si O O O Si O O Si Si O O Si O Si O Si O O O O Si Si O O Si O O Si O O Si O O O O O O O Si O O O Si O O O Hf O O O O O Hf O O Hf O O Hf O O O Hf O O O Hf O O O Hf O Hf O O O O O O O O O O O Hf O O Hf Hf Hf O O Hf O O Hf Hf Hf Hf Hf Hf Hf O O O Hf Hf Hf O O O O O O Hf O Ba O Ba O Ba Ba O Ba Gd Ba O O O O Gd O O", "tags": "01001000101100110111010010110011010010011000100000010010000101110110111111221222111211221221211221211122211212222211212222212122211111112111121211111111111111111", "positions_angstrom": [[7.891, 5.193, 6.164], [9.434, 1.712, 10.042], [6.822, 0.282, 7.894], [1.609, 0.13, 7.844], [1.552, 1.636, 10.198], [0.536, 1.276, 5.723], [8.693, 3.921, 6.828], [8.406, 7.182, 7.865], [8.61, 1.846, 15.438], [0.491, 7.145, 7.757], [8.979, 4.586, 9.968], [7.84, 1.882, 9.695], [2.058, 3.404, 5.214], [9.74, 7.282, 8.804], [9.802, 6.035, 9.901], [7.365, 9.168, 9.686], [4.563, 2.6, 8.102], [4.564, 6.661, 11.051], [4.359, 4.935, 13.355], [7.756, 4.622, 10.951], [5.439, 8.671, 7.597], [8.697, 9.349, 10.568], [3.94, 5.146, 5.075], [1.858, 6.798, 5.484], [5.153, 6.958, 9.56], [4.308, 0.776, 5.774], [4.756, 5.355, 15.698], [9.348, 0.342, 10.964], [6.03, 9.64, 8.747], [7.02, 7.79, 5.691], [8.388, 10.06, 14.163], [6.42, 9.736, 12.435], [7.302, 1.797, 8.16], [9.888, 8.638, 9.686], [4.41, 7.724, 5.329], [0.564, 7.515, 6.161], [7.634, 8.967, 13.262], [9.622, 7.086, 5.533], [4.414, 2.258, 5.025], [4.983, 9.67, 11.661], [0.711, 4.758, 12.449], [1.221, 1.483, 8.646], [6.127, 2.892, 8.2], [3.434, 6.524, 5.811], [4.051, 6.199, 14.368], [3.928, 3.719, 7.148], [5.436, 10.142, 5.416], [4.317, 1.161, 7.366], [8.194, 6.815, 6.285], [3.628, 3.622, 5.559], [8.135, 2.38, 6.876], [5.226, 5.611, 12.09], [0.884, 2.815, 6.143], [3.536, 6.479, 7.421], [10.067, 1.32, 8.628], [1.424, 10.497, 6.222], [8.848, 4.271, 8.389], [2.868, 0.084, 5.486], [5.616, 8.594, 5.98], [9.918, 3.23, 10.485], [0.703, 9.109, 5.904], [7.279, 7.671, 14.102], [3.476, 3.854, 12.592], [5.081, 10.049, 10.012], [10.112, 3.799, 6.055], [3.966, 2.774, 9.574], [3.573, 7.028, 8.923], [1.507, 2.741, 7.659], [5.165, 4.117, 14.567], [8.648, 8.559, 11.991], [8.402, 0.287, 15.672], [2.788, 8.352, 9.168], [1.173, 3.679, 18.157], [10.032, 8.655, 20.036], [10.056, 0.628, 22.445], [8.308, 10.012, 22.159], [10.078, 0.883, 20.302], [6.556, 9.69, 23.97], [8.307, 7.288, 21.966], [8.304, 2.039, 21.959], [10.035, 4.868, 18.72], [1.268, 6.198, 18.297], [1.172, 0.961, 18.291], [4.805, 8.543, 23.548], [10.021, 6.128, 20.3], [8.32, 0.886, 18.441], [1.304, 8.544, 23.551], [1.304, 4.766, 22.161], [8.251, 8.802, 18.192], [4.805, 10.013, 22.156], [8.305, 3.29, 23.545], [8.345, 3.744, 18.288], [8.306, 4.764, 22.159], [10.068, 3.431, 20.138], [8.282, 7.534, 19.857], [3.056, 1.997, 23.915], [3.06, 7.249, 23.924], [6.553, 3.422, 20.061], [6.555, 5.877, 22.45], [4.903, 0.982, 18.209], [10.022, 10.107, 18.566], [3.059, 0.908, 20.177], [4.803, 4.765, 22.16], [6.552, 7.249, 23.918], [6.554, 1.998, 23.913], [4.839, 8.968, 18.229], [8.298, 6.222, 18.254], [4.801, 7.29, 21.964], [6.152, 5.773, 16.406], [4.803, 2.039, 21.959], [10.052, 1.996, 23.918], [1.305, 10.014, 22.158], [3.055, 0.628, 22.444], [1.302, 7.292, 21.969], [9.698, 6.685, 15.594], [8.298, 2.304, 19.848], [8.307, 8.542, 23.549], [3.082, 4.915, 18.595], [3.054, 9.69, 23.971], [1.302, 2.041, 21.961], [4.804, 3.29, 23.545], [10.057, 9.689, 23.974], [10.052, 7.247, 23.927], [1.32, 7.57, 19.83], [10.055, 5.88, 22.453], [1.298, 2.266, 19.828], [1.303, 3.292, 23.547], [6.557, 0.627, 22.443], [3.054, 5.88, 22.452], [6.571, 10.142, 18.563], [4.86, 3.687, 18.224], [2.946, 6.144, 20.311], [6.514, 0.891, 20.273], [6.52, 4.907, 18.623], [4.772, 7.653, 19.866], [4.811, 2.28, 19.778], [6.554, 4.438, 23.973], [6.571, 8.69, 20.075], [4.777, 6.167, 18.581], [6.984, 10.231, 16.359], [6.66, 6.116, 20.296], [10.054, 4.437, 23.975], [3.065, 10.166, 18.36], [3.053, 4.438, 23.975], [0.561, 2.048, 16.048], [9.758, 10.19, 16.432], [1.534, 7.524, 16.005], [3.144, 6.021, 10.358], [5.757, 2.836, 11.232], [9.092, 5.591, 13.265], [3.034, 3.415, 19.976], [1.862, 9.642, 10.958], [7.904, 7.44, 16.309], [4.888, 1.153, 15.529], [3.972, 0.196, 12.291], [4.387, 8.114, 11.774], [3.026, 8.686, 19.985], [2.968, 10.435, 16.396], [1.9, 3.944, 11.063], [3.395, 5.138, 16.532], [1.279, 8.91, 18.188]]}, "structure_after_r2SCAN": {"cell_angstrom": [10.5, 10.5, 29.0], "elements": "O Si O O O O Si O O O Si O O Si O O Si Si Si O O Si O O O Si Si O Si O O O Si O O Si Si O O Si O Si O Si O O O O Si Si O O Si O O Si O O Si O O O O O O O Si O O O Si O O O Hf O O O O O Hf O O Hf O O Hf O O O Hf O O O Hf O O O Hf O Hf O O O O O O O O O O O Hf O O Hf Hf Hf O O Hf O O Hf Hf Hf Hf Hf Hf Hf O O O Hf Hf Hf O O O O O O Hf O Ba O Ba O Ba Ba O Ba Gd Ba O O O O Gd O O", "tags": "01001000101100110111010010110011010010011000100000010010000101110110111111221222111211221221211221211122211212222211212222212122211111112111121211111111111111111", "positions_angstrom": [[7.891, 5.193, 6.164], [9.428, 1.708, 10.045], [6.822, 0.282, 7.894], [1.609, 0.13, 7.844], [1.515, 1.638, 10.203], [0.536, 1.276, 5.723], [8.693, 3.921, 6.828], [8.406, 7.182, 7.865], [8.558, 1.871, 15.17], [0.491, 7.145, 7.757], [8.955, 4.591, 9.971], [7.836, 1.881, 9.692], [2.058, 3.404, 5.214], [9.74, 7.282, 8.804], [9.803, 6.027, 9.879], [7.362, 9.161, 9.66], [4.563, 2.6, 8.102], [4.567, 6.674, 11.028], [4.247, 4.931, 13.276], [7.709, 4.622, 10.926], [5.439, 8.671, 7.597], [8.69, 9.343, 10.545], [3.94, 5.146, 5.075], [1.858, 6.798, 5.484], [5.17, 6.983, 9.544], [4.308, 0.776, 5.774], [4.563, 5.387, 15.612], [9.345, 0.33, 10.949], [6.03, 9.64, 8.747], [7.02, 7.79, 5.691], [8.372, 9.963, 14.098], [6.415, 9.786, 12.35], [7.302, 1.797, 8.16], [9.89, 8.648, 9.66], [4.41, 7.724, 5.329], [0.564, 7.515, 6.161], [7.57, 8.933, 13.174], [9.622, 7.086, 5.533], [4.414, 2.258, 5.025], [4.962, 9.684, 11.634], [0.63, 4.935, 12.377], [1.221, 1.483, 8.646], [6.127, 2.892, 8.2], [3.434, 6.524, 5.811], [3.922, 6.217, 14.24], [3.928, 3.719, 7.148], [5.436, 10.142, 5.416], [4.317, 1.161, 7.366], [8.194, 6.815, 6.285], [3.628, 3.622, 5.559], [8.135, 2.38, 6.876], [5.179, 5.569, 12.038], [0.884, 2.815, 6.143], [3.536, 6.479, 7.421], [10.062, 1.339, 8.618], [1.424, 10.497, 6.222], [8.848, 4.271, 8.389], [2.868, 0.084, 5.486], [5.616, 8.594, 5.98], [9.889, 3.234, 10.494], [0.703, 9.109, 5.904], [7.109, 7.627, 13.94], [3.368, 3.857, 12.499], [5.074, 10.069, 9.992], [10.112, 3.799, 6.055], [3.956, 2.745, 9.566], [3.591, 7.077, 8.903], [1.507, 2.741, 7.659], [4.994, 4.109, 14.516], [8.609, 8.516, 11.933], [8.306, 0.338, 15.53], [2.821, 8.414, 9.11], [0.969, 3.718, 17.992], [9.826, 8.7, 19.87], [9.827, 0.695, 22.251], [8.079, 10.079, 21.964], [9.846, 0.956, 20.13], [6.327, 9.757, 23.776], [8.078, 7.356, 21.772], [8.074, 2.106, 21.764], [9.812, 4.91, 18.546], [1.056, 6.238, 18.133], [0.962, 0.996, 18.181], [4.576, 8.61, 23.353], [9.8, 6.18, 20.108], [8.109, 0.942, 18.281], [1.076, 8.611, 23.356], [1.075, 4.833, 21.966], [8.049, 8.874, 18.054], [4.576, 10.08, 21.961], [8.076, 3.357, 23.35], [8.106, 3.803, 18.136], [8.077, 4.831, 21.964], [9.847, 3.489, 19.945], [8.07, 7.586, 19.693], [2.827, 2.064, 23.72], [2.831, 7.316, 23.729], [6.322, 3.481, 19.894], [6.326, 5.944, 22.255], [4.719, 1.034, 18.056], [9.818, 10.165, 18.444], [2.855, 0.966, 19.989], [4.574, 4.832, 21.965], [6.323, 7.316, 23.724], [6.325, 2.065, 23.718], [4.625, 9.034, 18.04], [8.074, 6.274, 18.1], [4.572, 7.357, 21.769], [5.96, 5.82, 16.289], [4.574, 2.106, 21.764], [9.823, 2.063, 23.723], [1.076, 10.081, 21.963], [2.826, 0.695, 22.249], [1.073, 7.359, 21.774], [9.514, 6.7, 15.49], [8.076, 2.365, 19.673], [8.078, 8.609, 23.355], [2.855, 4.965, 18.451], [2.825, 9.757, 23.776], [1.073, 2.108, 21.766], [4.575, 3.357, 23.35], [9.828, 9.756, 23.78], [9.824, 7.314, 23.732], [1.107, 7.619, 19.658], [9.826, 5.947, 22.258], [1.075, 2.34, 19.666], [1.074, 3.359, 23.352], [6.328, 0.694, 22.248], [2.825, 5.947, 22.257], [6.37, 10.202, 18.42], [4.643, 3.738, 18.044], [2.716, 6.204, 20.13], [6.3, 0.954, 20.095], [6.301, 4.958, 18.479], [4.561, 7.713, 19.685], [4.598, 2.343, 19.612], [6.325, 4.505, 23.778], [6.352, 8.748, 19.888], [4.546, 6.215, 18.419], [6.853, 10.326, 16.178], [6.431, 6.19, 20.117], [9.825, 4.504, 23.78], [2.849, 10.234, 18.231], [2.824, 4.505, 23.78], [0.614, 1.957, 15.894], [9.623, 10.247, 16.338], [1.333, 7.527, 15.88], [3.137, 6.081, 10.31], [5.706, 2.777, 11.263], [8.926, 5.528, 13.293], [2.822, 3.467, 19.804], [1.862, 9.655, 10.933], [7.703, 7.523, 16.191], [4.777, 1.279, 15.488], [3.935, 0.206, 12.26], [4.39, 8.124, 11.756], [2.816, 8.74, 19.798], [2.722, 10.659, 16.271], [1.794, 4.077, 10.976], [3.165, 5.188, 16.384], [1.084, 8.962, 18.025]]}, "run_times": ["melt and quench of 2 cells with the learned potential PET-MAD, 64 runs (161 atoms): 1,948 to 7,378 s each on 4 vCPUs (AMD EPYC, Intel Xeon).", "r²SCAN relaxation in VASP, 126 runs (161 atoms): 1,208 to 7,001 s each on 16 vCPUs (AMD EPYC, Intel Xeon).", "HSE06 single point in VASP, 4 runs (161 atoms): 1,937 to 2,268 s each on 16 vCPUs (AMD EPYC)."]}